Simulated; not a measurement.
{"formula": "C4H2N3S2", "space_group": "P-1", "property": "refractive index and optical absorption", "method": {"name": "r²SCAN+rVV10 by independent particles, moved to HSE06's gap, without excitons, local fields, phonons or spin–orbit coupling", "program": "dft", "known_error": "In our tests on three crystals of molecules or rare-gas atoms the refractive index was 6 to 9% too high, partly because their relaxed cells are denser than the measured ones."}, "notes": ["Local fields, which are strong in a molecule or a molecular ion, would lower the index most along its bonds, and can halve the birefringence.", "The onsets rest on HSE06's gap, which is too narrow in such crystals, and leave out excitons, which lower a real edge and so take back much of that error, or reverse it. In our two tests, that gap lay 0.3 and 0.4 eV above the measured edge of absorption.", "Coordinates of k are in the reciprocal axes of the conventional cell."], "caution": "The crystal's structure or ground state is in some doubt; see the notes after the results.", "values": {"refractive_index_at_long_wavelengths": 2.65, "electronic_permittivity": 7.08, "refractive_index_at_589_nm": 1.21, "refractive_index_at_589_nm_by_polarisation": {"at 10° from b": 1.12, "nearly perpendicular to the bc plane": 0.04, "at 17° from c": 2.48}, "birefringence_at_long_wavelengths": 0.596, "birefringence_at_589_nm": 2.44, "abbe_number": null, "onset_of_direct_absorption_at_1_per_μm_eV": 1.07, "onset_above_band_gap_eV": 0.16, "onset_of_direct_absorption_at_10_per_μm_eV": 1.14, "direct_absorption_at_589_nm_per_μm": null, "efficiency_of_an_ideal_solar_cell_0.5_μm_thick_by_direct_absorption_percent": 25.1}, "structure": {"cell": {"a": 6.734, "b": 7.814, "c": 11.252, "alpha": 68.41, "beta": 75.68, "gamma": 76.62}, "sites": [["C", "2i", 0.1845, 0.2264, 0.2283], ["C", "2i", 0.2042, 0.143, 0.3607], ["C", "2i", 0.2248, 0.105, 0.7442], ["C", "2i", 0.2368, 0.0205, 0.8752], ["C", "2i", 0.2548, 0.9426, 0.205], ["C", "2i", 0.2734, 0.8604, 0.3352], ["C", "2i", 0.3003, 0.8237, 0.7159], ["C", "2i", 0.3135, 0.7377, 0.8493], ["H", "2i", 0.1886, 0.2552, 0.7028], ["H", "2i", 0.2109, 0.1033, 0.9385], ["H", "2i", 0.2768, 0.858, 0.1435], ["H", "2i", 0.3097, 0.7104, 0.3761], ["N", "2i", 0.1275, 0.4959, 0.3172], ["N", "2i", 0.2082, 0.1273, 0.1504], ["N", "2i", 0.2476, 0.9596, 0.4138], ["N", "2i", 0.2551, 0.007, 0.6639], ["N", "2i", 0.2804, 0.8352, 0.9292], ["N", "2i", 0.4039, 0.4726, 0.7525], ["S", "2i", 0.1346, 0.4676, 0.1788], ["S", "2i", 0.1726, 0.3043, 0.4393], ["S", "2i", 0.3563, 0.6655, 0.6318], ["S", "2i", 0.3848, 0.4972, 0.8936]], "relaxed_in": "r²SCAN+rVV10", "starting_structure": "a measured one from the Crystallography Open Database"}, "ground_state": {"method": "r²SCAN+rVV10", "program": "dft", "energy_above_hull_meV_per_atom": 373, "magnetic_order": "none"}, "notes_on_the_results": {"notes": ["Every transition is moved up by 0.31 eV, which makes the least direct gap 0.99 eV, as in HSE06. The band gap in HSE06 is 0.92 eV, and without phonons nothing is absorbed between the two.", "The transition across r²SCAN+rVV10's least direct gap, at the zone-boundary point k = (0.5, 0, 0), is forbidden or nearly so: its Kane energy 2|p|²/m is under 0.01 eV. The first transition at that point whose mean Kane energy is 1 eV or more lies 2.91 eV higher.", "Some polarisation reaches 1 per μm at 1.05 eV, and at 1.44 eV all of them do, a spread of 0.39 eV. The first polarisation lies nearly perpendicular to the bc plane and the last at 26° from c, 85° apart.", "Up to 8 eV, the mean ε₂, smoothed by 0.1 eV, has 5 peaks, of which the lowest in energy and the most prominent are 9.8 at 1.2 eV, 4.3 at 3.9 eV, 4.9 at 5.8 eV and 3.7 at 7.0 eV.", "Light of 589 nm lies above the direct gap, so the index there is the real part of a complex one, which we haven't tested and which can change fast with the wavelength. The mean index doesn't rise from 656 nm to 486, where it is 1.86 and 1.83, so it has no Abbe number.", "The mean indices, the absorption, its onsets and the efficiency are from n and k averaged over the three principal polarisations, whose permittivities are the eigenvalues of the complex tensor. The electronic permittivity is the mean of those eigenvalues in the static limit, and so needn't be the mean index squared. At 589 nm the three polarisations have indices of 0.04, 1.13 and 2.47, and coefficients 4πk/λ of 22, 53 and 1.0 per μm. The onsets that are given for single polarisations are for linear ones, which needn't be these. Where the polarisations differ much, a real film or powder can be far from their mean, depending on its grains' size and orientation. For the first polarisation, ε₁ is negative, and a flat face would reflect 93% of the light, so the coefficient says how fast light dies away inside the crystal, and not how much of a beam is absorbed. No mean absorption is given at that wavelength, since at least one polarisation both absorbs and has a negative ε₁, with a reflectance of over 90%, so its coefficient is no fair measure of its absorption. Strong transitions at lower photon energies push at least one polarisation's ε₁ near or below zero there. Local fields and those transitions' lifetimes would move and weaken that resonance, so the values at this wavelength are only rough.", "Sunlight (AM1.5G) offers 52.1 mA/cm² above the band gap of 0.92 eV, of which a film 500 nm thick on a mirror, with no reflection at its front, absorbs 43.7 by direct transitions. With only the radiative loss of a perfect absorber with that gap, a film's efficiency would be 25.1%.", "At photon energies where a polarisation has a negative ε₁ and an ε₂ under 0.05, it reflects light and hardly absorbs it, so its k counts as zero in the absorption, the onsets and the efficiency.", "The remaining notes are on the crystal's structure and ground state.", "Its volume ends 7% smaller than in the measured structure from which it began. The calculation leaves out thermal and zero-point expansion.", "In our tests on crystals of molecules, so narrow a gap in r²SCAN+rVV10 was typically 25 to 40% narrower than HSE06's, which may itself be too narrow."]}, "run_times": {"this_property": ["HSE06 single point with band energies (44 atoms, 30 k-points, bands at 6 k-points): 62 s on 32 vCPUs (Intel Xeon).", "r²SCAN+rVV10 single point with independent-particle optics (44 atoms, 72 k-points, 209 bands, k·p interpolation between the k-points): 50 s on 16 vCPUs (AMD EPYC).", "r²SCAN+rVV10 single point with independent-particle optics (44 atoms, 72 k-points, 1 k-point for the optics, 55 empty bands): 54 s on 16 vCPUs (Intel Xeon).", "Together these used 61 vCPU-minutes."]}}